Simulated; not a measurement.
{"formula": "Hf10CuSb5", "space_group": "I422", "property": "relaxed structure and formation energy", "method": {"name": "r²SCAN", "program": "dft", "known_error": "On compounds other than oxides and halides in our tests, it missed measured formation enthalpies by 0.06 eV per atom and volumes by 1.6% on average. Its competing phases and elements may have used any of our builds. Put on one zero, their energies agreed within 0.13 meV per atom in nine of ten, but about one magnetic run in fifty ended in another state."}, "notes": ["A learned potential took the relaxation's first steps, and DFT finished it. No distortion of lower symmetry was looked for, except any that an order of spins or orbitals brings, so the crystal may be unstable against one.", "The values with spin–orbit coupling rest on a further run, with no atom moved. All the others leave it out.", "The hull is built from a list of measured and predicted phases of these elements, in the same method. Most of those were relaxed by a learned potential and then loosely by DFT, which in a few left the potential's cell as it was.", "In our tests the cohesive energies of 22 transition metals missed by 0.4 eV per atom on average, and a compound carries its elements' errors in proportion.", "The states at the Fermi level are averaged over about 0.1 eV.", "A label such as Hf1 counts that element's sites, in the structure's order.", "The formation energy is relative to hcp Hf, fcc Cu and rhombohedral Sb.", "Our list of phases has no other structure of this formula, so none was compared."], "structure": {"cell": {"a": 10.97, "c": 5.535}, "sites": [["Hf", "4c", 0, 0.5, 0], ["Hf", "16k", 0.0756, 0.2176, 0.2426], ["Cu", "2a", 0, 0, 0], ["Sb", "2b", 0, 0, 0.5], ["Sb", "8j", 0.1643, 0.6643, 0.25]], "relaxed_in": "r²SCAN", "before_relaxation": {"source": "a guess, made by putting other elements into another crystal's structure, and relaxing or resizing it with learned potentials", "space_group": "I422", "cell": {"a": 10.983, "c": 5.506}, "sites": [["Hf", "4c", 0, 0.5, 0], ["Hf", "16k", 0.0759, 0.2173, 0.2401], ["Cu", "2a", 0, 0, 0], ["Sb", "2b", 0, 0, 0.5], ["Sb", "8j", 0.1645, 0.6645, 0.25]]}}, "values": {"formation_energy_eV_per_atom": -0.533, "energy_above_hull_meV_per_atom": 0, "cohesive_energy_eV_per_atom": 5.55, "band_gap_eV": 0.0, "states_at_fermi_level_per_eV_per_atom": 0.48, "unenhanced_sommerfeld_coefficient_mJ_per_K2_per_mol_of_atoms": 1.14, "density_g_per_cm3": 12.25, "volume_Å3_per_atom": 20.81, "magnetic_order": "none", "formation_energy_with_spin_orbit_eV_per_atom": -0.535, "band_gap_with_spin_orbit_eV": 0.0, "states_at_fermi_level_with_spin_orbit_per_eV_per_atom": 0.49, "dimensions_of_bonding": 3, "is_polar": false, "nearest_neighbours_Å": {"Cu–Sb": 2.77, "Hf–Hf": 2.77, "Hf–Cu": 2.86, "Hf–Sb": 2.9}, "neighbours": {"Hf1": "10 Hf (2 at 2.77, 4 at 3.48 and 4 at 3.51 Å) and 4 Sb at 2.90 Å", "Hf2": "1 Cu at 2.86 Å, 5 Sb at 2.90 to 3.24 Å and 9 Hf at 3.16 to 3.60 Å", "Cu": "2 Sb at 2.77 Å and 8 Hf at 2.86 Å", "Sb1": "2 Cu at 2.77 Å and 8 Hf at 2.90 Å", "Sb2": "10 Hf at 2.90 to 3.24 Å"}, "shortest_distances_of_other_pairs_Å": {"Sb–Sb": 3.84}, "lowest_mixture_of_other_formulas": [{"formula": "Hf2Sb", "space_group": "Pnnm", "share_of_atoms": 0.438, "formation_energy_eV_per_atom": -0.524, "structure_is_by_analogy": true}, {"formula": "Hf5CuSb3", "space_group": "P6_3/mcm", "share_of_atoms": 0.375, "formation_energy_eV_per_atom": -0.546, "structure_is_from": "the Materials Project"}, {"formula": "Hf6CuSb2", "space_group": "P-62m", "share_of_atoms": 0.188, "formation_energy_eV_per_atom": -0.461, "structure_is_from": "Alexandria"}], "energy_above_that_mixture_meV_per_atom": -13}, "notes_on_the_results": {"notes": ["The relaxed crystal is itself among the listed phases, one built by analogy with a form of Hf₁₀NiSb₅.", "No lower state came from starting with parallel spins."]}, "run_times": {"relaxation_and_ground_state": ["The learned potential PET-MAD, first guess at the structure, which DFT may not use (16 atoms): 9 s on 4 vCPUs (AMD EPYC).", "r²SCAN single point, 2 runs (16 atoms): 44 s (160 k-points, light settings) and 47 s (32 k-points, spin-polarised) on 4 vCPUs (Intel Xeon).", "r²SCAN single point, 3 runs (16 atoms): from 17 s (160 k-points, spin-polarised, light settings) to 26 s (320 k-points) on 16 vCPUs (Intel Xeon), summing to 67 s.", "r²SCAN relaxation (16 atoms, 160 k-points, 5 steps): 39 s on 16 vCPUs (Intel Xeon).", "r²SCAN single point with band energies (16 atoms, 160 k-points, bands at 82 k-points): 38 s on 16 vCPUs (Intel Xeon).", "r²SCAN single point with density of states (16 atoms, 81 k-points, 648-point k-mesh for the density of states): 33 s on 16 vCPUs (Intel Xeon).", "r²SCAN+SOC single point with density of states (16 atoms, 81 k-points, 648-point k-mesh for the density of states): 85 s on 16 vCPUs (AMD EPYC).", "Together these used 77 vCPU-minutes."]}}